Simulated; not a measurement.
{"formula": "ZrCoGe", "space_group": "P-62m", "property": "relaxed structure and formation energy", "method": {"name": "r²SCAN", "program": "dft", "known_error": "On magnetic metals in our tests, it missed measured formation enthalpies by 0.08 eV per atom and volumes by 2% on average. Its competing phases and elements may have used any of our builds. Put on one zero, their energies agreed within 0.13 meV per atom in nine of ten, but about one magnetic run in fifty ended in another state."}, "notes": ["A learned potential took the relaxation's first steps, and DFT finished it. No distortion of lower symmetry was looked for, except any that an order of spins or orbitals brings, so the crystal may be unstable against one.", "The hull is built from a list of measured and predicted phases of these elements, in the same method. Most of those were relaxed by a learned potential and then loosely by DFT, which in a few left the potential's cell as it was.", "In our tests the cohesive energies of 22 transition metals missed by 0.4 eV per atom on average, and a compound carries its elements' errors in proportion.", "The states at the Fermi level are averaged over about 0.1 eV.", "A label such as Ge1 counts that element's sites, in the structure's order.", "The formation energy is relative to ω-Zr (lower in r²SCAN than its usual form), ferromagnetic fcc Co (lower in r²SCAN than its usual form) and diamond Ge.", "r²SCAN puts the magnetic metals Cr, Fe and Co too low in energy beside many of their compounds, so one that has been made can seem unstable, most of all where that element is among its competing phases. In our tests, the formation energies of CoSb, Co₂P, Zr₂Co, HfCo₂, FeGe, FeSi and Cr₃Si lay about 0.1 to 0.2 eV per atom above measured ones, but those of Pt's alloys with Cr or Fe (CrPt₃, FePt, FePt₃ and Fe₃Pt) lay about as far below.", "r²SCAN can give a metal moments that are too large, or that the real one lacks, and can choose the wrong order."], "structure": {"cell": {"a": 6.579, "c": 3.758}, "sites": [["Zr", "3f", 0.4135, 0, 0], ["Co", "3g", 0.7551, 0, 0.5], ["Ge", "1a", 0, 0, 0], ["Ge", "2d", "1/3", "2/3", 0.5]], "relaxed_in": "r²SCAN", "before_relaxation": {"source": "a calculated one from the Alexandria database", "space_group": "P-62m", "cell": {"a": 6.475, "c": 3.877}, "sites": [["Zr", "3f", 0.4229, 0, 0], ["Co", "3g", 0.7617, 0, 0.5], ["Ge", "1a", 0, 0, 0], ["Ge", "2d", "1/3", "2/3", 0.5]]}}, "values": {"formation_energy_eV_per_atom": -0.67, "energy_above_hull_meV_per_atom": 12, "cohesive_energy_eV_per_atom": 5.44, "band_gap_eV": 0.0, "states_at_fermi_level_per_eV_per_atom": 0.37, "unenhanced_sommerfeld_coefficient_mJ_per_K2_per_mol_of_atoms": 0.87, "density_g_per_cm3": 7.88, "volume_Å3_per_atom": 15.65, "magnetic_order": "antiferromagnetic", "kind_of_order_is_decided_in_this_method": true, "net_moment_μB_per_formula_unit": 0.0, "dimensions_of_bonding": 3, "is_polar": false, "nearest_neighbours_Å": {"Co–Ge": 2.48, "Zr–Ge": 2.72}, "neighbours": {"Zr": "5 Ge (1 at 2.72 and 4 at 2.73 Å), 6 Co (2 at 2.93 and 4 at 3.02 Å) and 4 Zr at 3.43 Å", "Co": "4 Ge (2 at 2.48 and 2 at 2.53 Å), 2 Co at 2.79 Å and 6 Zr (2 at 2.93 and 4 at 3.02 Å)", "Ge1": "6 Co at 2.48 Å and 3 Zr at 2.72 Å", "Ge2": "3 Co at 2.53 Å and 6 Zr at 2.73 Å"}, "shortest_distances_of_other_pairs_Å": {"Ge–Ge": 3.76}, "lowest_mixture_of_other_formulas": [{"formula": "Zr2CoGe2", "space_group": "C2/m", "share_of_atoms": 0.833, "formation_energy_eV_per_atom": -0.755, "structure_is_by_analogy": true}, {"formula": "Co", "share_of_atoms": 0.167}], "energy_above_that_mixture_meV_per_atom": -40}, "notes_on_the_results": {"notes": ["The crystal lies 12 meV per atom above another structure of this formula, one from the Materials Project in space group Pnma. That structure has a formation energy of −0.682 eV per atom and 15.6 Å³ per atom, and is listed with 12 atoms in its primitive cell. On its own mesh of k-points, that structure's gap is zero in r²SCAN. The Materials Project or the COD lists a sample in that space group.", "The relaxed crystal is itself among the listed phases, one built by analogy with a form of TiCoGe."]}, "run_times": {"relaxation_and_ground_state": ["The learned potential PET-OMat, first guess at the structure, which DFT may not use (9 atoms): 10 s on 4 vCPUs (AMD EPYC).", "r²SCAN single point, 6 runs (9 atoms): from 18 s (396 k-points, light settings) to 98 s (832 k-points, spin-polarised) on 4 vCPUs (Intel Xeon), summing to 4.8 min.", "r²SCAN single point, 8 runs (18 atoms, spin-polarised): from 22 s to 98 s (both of those: 6×6×6 k-mesh, light settings) on 16 vCPUs (Intel Xeon), summing to 7.0 min.", "r²SCAN relaxation, 5 runs (spin-polarised): from 40 s (9 atoms, 360 k-points, 6 steps) to 4.2 min (18 atoms, 180 k-points, 10 steps) on 16 vCPUs (Intel Xeon), summing to 9.4 min.", "r²SCAN single point with band energies (18 atoms, 384 k-points, bands at 137 k-points, spin-polarised): 3.5 min on 16 vCPUs (Intel Xeon).", "Together these used 5.6 vCPU-hours."]}}